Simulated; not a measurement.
{"property": "hyperfine couplings of a paramagnetic defect, as ESR and ENDOR would see them", "host": "rutile TiO₂", "formula": "TiO2", "defect": "Al on a site of Ti next to an interstitial H", "symbol": "Al_Ti–H_i", "charge": 1, "spin_S": "1/2", "method": "Every coupling is calculated by DFT, and not measured, in the plane-wave PAW program VASP 6.6.1 (a patched build), with the tensors as in Szász, Hornos, Marsman and Gali (Phys. Rev. B 88, 075202). Each is under its method's name: the screened hybrid HSE06; DD-PBE0, an unscreened hybrid with a share of 1/ε∞ = 0.143 of exact exchange (with ε∞ from r²SCAN in our DFT code); the meta-GGA r²SCAN; or the GGA PBEsol. With less exact exchange a trapped carrier tends to spread further. The cell has 144 sites, on r²SCAN's lattice from our DFT code, with the Γ point alone, a cutoff of 400 eV and the PAW files Al_GW, H, O and Ti_sv. The starting structure and the spin came from an earlier search over sites, shapes and spins, in r²SCAN and HSE06 in our DFT code. HSE06 relaxed it at that spin, aiming at forces under 0.05 eV/Å. Each method was then made self-consistent at that one structure and spin, from HSE06's orbitals. The contact term includes VASP's perturbative term for the core's polarisation at O and Ti, which VASP finds with a GGA's potential in every method. It leaves out the frozen core's polarisation at Al. The calculation is scalar-relativistic, with no spin–orbit coupling, and so has no g shift and no orbital term. It has no vibrations either. Nuclear spins, moments and abundances are from EasySpin's table, after Stone (IAEA INDC(NDS)-0658 and 0650).", "lab_check": "For nuclei other than transition-metal guests' own, the method passed its check against 73 measured couplings of 45 centres: HSE06's median error in a coupling's size was 7%, with 65 within 30%. DD-PBE0's was 7%, r²SCAN's 10% and PBEsol's 19%. HSE06's median error in 16 measured quadrupole couplings' sizes was 8%, and 58 of 71 centres had the point group of their source's model. Signs weren't checked, and many of the measured values were read from abstracts or from others' tables. Another 8 measured centres have no finished calculation.", "known_error": "In tests in HSE06 on a few centres, the largest coupling of the atom with the most spin changed by up to 7% in a cell twice as large (5 centres, in SiC, AlN, Si₃N₄ and HfO₂), by up to 3% with a higher cutoff and finer grids (9 centres), and by under 1% when relaxed further (10). In the first two of those tests, weaker couplings changed by up to 11% and 6%. All of those were at the Γ point. For five more centres in smaller cells of InGaZnO₄, In₂O₃ and ZnO, three of them at a mean-value point, the higher cutoff and finer grids changed none by over 4%. In narrower gaps the spin reaches further, and the errors are larger: for Se⁺ in Si, in PBEsol, 512 sites on a mesh changed the nearest Si's coupling by about 20%, and a weaker one by over a factor of two. Each PAW file was tested on a few small radicals or free ions, against all-electron X2C in PySCF in the same functional, with the coupling's operator by our own code. Each isotope below has VASP's error in a for the worst test with s-like spin, and for the worst with pure p or d spin, whose a comes from polarisation alone, where there was such a test. Those errors are percentages of the all-electron HSE06 value, and a positive one lies on the side away from zero. With p or d spin, much of r²SCAN's and PBEsol's difference from HSE06 in a is this error in the core's treatment, so b and the atoms' spins compare the functionals more fairly. The field gradients weren't tested in that way. Quadrupole couplings of B, Zn, Ga, Ge and In may be somewhat off. Searching 61 defects again, with three times the random moves, found a lower state at 7 of their 183 stable charges (4%).", "definitions": "Couplings are for H = S·A·I, with the state's whole spin S, and include the sign of the isotope's magnetic moment. The isotropic part a is the contact term. The axial part b is half of the dipolar principal value of largest size, so an axial tensor has a + 2b along its axis and a − b across it. At g = 2, 28.0 MHz splits a line by 1 mT. Vzz is the electric field gradient's principal value of largest size, and η is |Vxx − Vyy|/|Vzz|. In the methods other than HSE06, b and Vzz are from the principal values whose axes lie nearest to HSE06's. An atom's spin is the net spin, in electrons, of all the space that is nearer to it than to any other atom, so a vacancy's is shared among its neighbours. The parts by angular momentum are those within its PAW sphere, which misses much of a diffuse orbital and can take in some of a neighbour's. Places are in Å from the defect's middle. They and the axes are in the Cartesian frame of the primitive cell below. A small v is a vacancy.", "notes": ["The quadrupole coupling of Al may be somewhat too small, through its PAW file."], "structure_in_HSE06": {"in_words": "One Al lies on a 6-fold site of Ti, with 6 O at 1.87 to 1.96 Å and 1 H at 2.33 Å. One H lies between the sites, with 1 O at 0.98 Å. Those two atoms are 2.33 Å apart.", "atoms_as_element_x_y_z_spin": ["Al -0.90 0.08 0.74 -0.01", "H 0.90 -0.08 -0.74 0.00", "O 0.13 -0.69 -0.74 0.00", "O -0.01 -0.79 2.13 0.00", "O -1.79 0.98 2.13 0.00", "O -2.25 -1.26 0.63 0.03", "O -1.79 0.98 -0.74 0.88", "O 0.44 1.49 0.66 0.02", "O 2.74 0.95 -0.81 0.00", "O 0.45 1.51 -2.26 0.02", "O 2.31 -1.34 0.67 0.00", "Ti 1.41 -2.42 -0.80 0.00", "O 2.29 -1.32 -2.29 0.00", "Ti -0.91 0.09 -2.47 -0.02", "Ti 1.40 2.54 -0.83 0.00"]}, "spin_on_all_atoms_by_element": {"HSE06": {"Al": -0.01, "H": 0.0, "O": 1.05, "Ti": -0.05}, "DD-PBE0": {"Al": -0.01, "H": 0.0, "O": 1.06, "Ti": -0.05}, "r²SCAN": {"Al": -0.01, "H": 0.0, "O": 1.07, "Ti": -0.06}, "PBEsol": {"Al": 0.0, "H": 0.0, "O": 1.09, "Ti": -0.08}}, "isotopes": {"²⁷Al": {"I": "5/2", "γ/2π_MHz/T": 11.103, "Q_barn": 0.1466, "natural_abundance_percent": 100.0, "tests_on_radicals": {"with s-like spin": {"all_electron_a_in_HSE06_MHz": 640, "VASP's_error_percent": {"HSE06": -1, "r²SCAN": -5, "PBEsol": 0}}, "with pure p spin": {"all_electron_a_in_HSE06_MHz": -118, "VASP's_error_percent": {"HSE06": 4, "r²SCAN": 11, "PBEsol": -4}}, "VASP's_error_in_b_in_HSE06_percent": 0}}, "¹H": {"I": "1/2", "γ/2π_MHz/T": 42.577, "natural_abundance_percent": 99.9885, "tests_on_radicals": {"with s-like spin": {"all_electron_a_in_HSE06_MHz": 1440, "VASP's_error_percent": {"HSE06": 0, "r²SCAN": 1, "PBEsol": 0}}}}, "¹⁷O": {"I": "5/2", "γ/2π_MHz/T": -5.774, "Q_barn": -0.0256, "natural_abundance_percent": 0.038, "tests_on_radicals": {"with s-like spin": {"all_electron_a_in_HSE06_MHz": -275, "VASP's_error_percent": {"HSE06": 3, "r²SCAN": 15, "PBEsol": 6}}, "with pure p spin": {"all_electron_a_in_HSE06_MHz": -58.8, "VASP's_error_percent": {"HSE06": 5, "r²SCAN": 69, "PBEsol": 19}}, "VASP's_error_in_b_in_HSE06_percent": 2}}, "⁴⁷Ti": {"I": "5/2", "γ/2π_MHz/T": -2.404, "Q_barn": 0.302, "natural_abundance_percent": 7.44, "tests_on_radicals": {"with pure d spin": {"all_electron_a_in_HSE06_MHz": 54.8, "VASP's_error_percent": {"HSE06": 21, "r²SCAN": -7}}, "with s-like spin": {"all_electron_a_in_HSE06_MHz": -40.1, "VASP's_error_percent": {"HSE06": -18, "r²SCAN": 28, "PBEsol": -20}}, "VASP's_error_in_b_in_HSE06_percent": 6}}}, "about_the_shells": "No symmetry was imposed on the runs. The approximate point group has those of the crystal's operations that keep the nearby atoms within 0.07 Å (0.2 Å in a flexible network, if its bonds match), and the main spins and their couplings within 15%, in HSE06 or on a mesh if one was run. Spins and tensors are averaged over it, since the supercell and its k-point often have less symmetry than the defect. Where they split like nuclei by more than that, the group found is too low. A shell is the nuclei of one element that lie about as far from the defect's middle and whose principal values match within about 5% of the largest, by symmetry or by chance. Its values are their mean, and its place, neighbours and axis are those of one of them. Only the defect's own atoms, those with the most spin and the most strongly coupled are given, and none that lies nearly as close to the defect's image in the next cell. The values are for one frozen structure, whose spin can be gathered on fewer atoms than ESR finds. A real centre that hops or tunnels between like distortions shows their average, and one on another of the host's sites may differ.", "approximate_point_group": "C1", "shells": [{"nucleus": "²⁷Al", "count": 1, "role": "the defect's own", "place_Å": "-0.90 0.08 0.74", "from_the_nearest_atom_with_the_most_spin_Å": 1.94, "neighbours": "6 O at 1.87 to 1.96 Å", "spin_on_each_atom": {"HSE06": -0.006, "DD-PBE0": -0.006, "r²SCAN": -0.007, "PBEsol": -0.004}, "spin_in_its_sphere_in_HSE06": {"s": -0.002, "p": -0.004, "d": -0.001}, "isotropic_a_MHz": {"HSE06": -19.6, "DD-PBE0": -18.8, "r²SCAN": -19.4, "PBEsol": -15.9}, "axial_b_MHz": {"HSE06": 1.06, "DD-PBE0": 1.01, "r²SCAN": 0.86, "PBEsol": 0.66}, "principal_values_in_HSE06_MHz": [-20.7, -20.5, -17.4], "axis_of_b_in_HSE06": "0.42 -0.43 0.80", "quadrupole_coupling_eQVzz/h_MHz": {"HSE06": -1.83, "DD-PBE0": -2.0, "r²SCAN": -2.0, "PBEsol": -2.67}, "η_in_HSE06": 0.49}, {"nucleus": "¹H", "count": 1, "role": "the defect's own", "place_Å": "0.90 -0.08 -0.74", "from_the_nearest_atom_with_the_most_spin_Å": 2.89, "neighbours": "1 O at 0.98 Å", "spin_on_each_atom": {"HSE06": 0.0, "DD-PBE0": 0.0, "r²SCAN": 0.0, "PBEsol": 0.0}, "isotropic_a_MHz": {"HSE06": 0.24, "DD-PBE0": 0.27, "r²SCAN": 0.31, "PBEsol": 0.61}, "axial_b_MHz": {"HSE06": 2.69, "DD-PBE0": 2.47, "r²SCAN": 2.38, "PBEsol": 1.69}, "principal_values_in_HSE06_MHz": [5.61, -2.48, -2.42], "axis_of_b_in_HSE06": "0.90 -0.43 -0.01"}, {"nucleus": "¹⁷O", "count": 1, "role": "the one with the most spin in HSE06", "place_Å": "-1.79 0.98 -0.74", "neighbours": "1 Al at 1.94 Å and 2 Ti at 2.14 to 2.16 Å", "spin_on_each_atom": {"HSE06": 0.875, "DD-PBE0": 0.806, "r²SCAN": 0.78, "PBEsol": 0.549}, "spin_in_its_sphere_in_HSE06": {"s": 0.013, "p": 0.701}, "isotropic_a_MHz": {"HSE06": -52.9, "DD-PBE0": -41.9, "r²SCAN": -96.9, "PBEsol": -22.1}, "core's_part_of_a_in_HSE06_MHz": 111, "axial_b_MHz": {"HSE06": -130, "DD-PBE0": -121, "r²SCAN": -117, "PBEsol": -80.0}, "principal_values_in_HSE06_MHz": [-313, 77.6, 76.5], "axis_of_b_in_HSE06": "0.70 0.71 0.00", "quadrupole_coupling_eQVzz/h_MHz": {"HSE06": -14.1, "DD-PBE0": -12.7, "r²SCAN": -12.2, "PBEsol": -7.12}, "η_in_HSE06": 0.09}, {"nucleus": "¹⁷O", "count": 1, "place_Å": "-2.25 -1.26 0.63", "from_the_nearest_atom_with_the_most_spin_Å": 2.66, "neighbours": "2 Ti at 1.86 to 2.06 Å and 1 Al at 1.90 Å", "spin_on_each_atom": {"HSE06": 0.029, "DD-PBE0": 0.036, "r²SCAN": 0.038, "PBEsol": 0.04}, "spin_in_its_sphere_in_HSE06": {"s": 0.001, "p": 0.026}, "isotropic_a_MHz": {"HSE06": -6.64, "DD-PBE0": -5.86, "r²SCAN": -8.14, "PBEsol": -4.16}, "core's_part_of_a_in_HSE06_MHz": 4.21, "axial_b_MHz": {"HSE06": -5.19, "DD-PBE0": -6.32, "r²SCAN": -6.6, "PBEsol": -6.4}, "principal_values_in_HSE06_MHz": [-17.0, -1.59, -1.31], "axis_of_b_in_HSE06": "-0.13 0.87 -0.48", "quadrupole_coupling_eQVzz/h_MHz": {"HSE06": -2.05, "DD-PBE0": -1.92, "r²SCAN": -1.77, "PBEsol": -1.59}, "η_in_HSE06": 0.81}, {"nucleus": "¹⁷O", "count": 1, "place_Å": "-2.25 -1.25 -2.23", "from_the_nearest_atom_with_the_most_spin_Å": 2.73, "neighbours": "3 Ti at 1.90 to 2.12 Å", "spin_on_each_atom": {"HSE06": 0.029, "DD-PBE0": 0.035, "r²SCAN": 0.036, "PBEsol": 0.038}, "spin_in_its_sphere_in_HSE06": {"s": 0.001, "p": 0.026}, "isotropic_a_MHz": {"HSE06": -5.89, "DD-PBE0": -5.09, "r²SCAN": -7.22, "PBEsol": -3.75}, "core's_part_of_a_in_HSE06_MHz": 4.25, "axial_b_MHz": {"HSE06": -5.16, "DD-PBE0": -6.07, "r²SCAN": -6.24, "PBEsol": -6.1}, "principal_values_in_HSE06_MHz": [-16.2, -0.91, -0.54], "axis_of_b_in_HSE06": "-0.14 0.84 0.52", "quadrupole_coupling_eQVzz/h_MHz": {"HSE06": -1.59, "DD-PBE0": -1.47, "r²SCAN": -1.36, "PBEsol": -1.14}, "η_in_HSE06": 0.92}, {"nucleus": "¹⁷O", "count": 1, "place_Å": "0.44 1.49 0.66", "from_the_nearest_atom_with_the_most_spin_Å": 2.68, "neighbours": "2 Ti at 1.85 to 2.06 Å and 1 Al at 1.95 Å", "spin_on_each_atom": {"HSE06": 0.023, "DD-PBE0": 0.029, "r²SCAN": 0.031, "PBEsol": 0.034}, "spin_in_its_sphere_in_HSE06": {"s": 0.001, "p": 0.021}, "isotropic_a_MHz": {"HSE06": -6.97, "DD-PBE0": -6.37, "r²SCAN": -8.27, "PBEsol": -4.7}, "core's_part_of_a_in_HSE06_MHz": 3.35, "axial_b_MHz": {"HSE06": -4.26, "DD-PBE0": -5.19, "r²SCAN": -5.49, "PBEsol": -5.44}, "principal_values_in_HSE06_MHz": [-15.5, -2.78, -2.65], "axis_of_b_in_HSE06": "0.87 -0.05 0.48", "quadrupole_coupling_eQVzz/h_MHz": {"HSE06": -1.94, "DD-PBE0": -1.83, "r²SCAN": -1.69, "PBEsol": -1.6}, "η_in_HSE06": 0.97}, {"nucleus": "¹⁷O", "count": 1, "place_Å": "0.45 1.51 -2.26", "from_the_nearest_atom_with_the_most_spin_Å": 2.77, "neighbours": "3 Ti at 1.95 to 2.00 Å", "spin_on_each_atom": {"HSE06": 0.022, "DD-PBE0": 0.028, "r²SCAN": 0.029, "PBEsol": 0.032}, "spin_in_its_sphere_in_HSE06": {"s": 0.001, "p": 0.02}, "isotropic_a_MHz": {"HSE06": -5.53, "DD-PBE0": -4.87, "r²SCAN": -6.6, "PBEsol": -3.66}, "core's_part_of_a_in_HSE06_MHz": 3.32, "axial_b_MHz": {"HSE06": -4.14, "DD-PBE0": -4.92, "r²SCAN": -5.14, "PBEsol": -5.16}, "principal_values_in_HSE06_MHz": [-13.8, -1.52, -1.27], "axis_of_b_in_HSE06": "0.87 -0.07 -0.49", "quadrupole_coupling_eQVzz/h_MHz": {"HSE06": 1.91, "DD-PBE0": 1.63, "r²SCAN": 1.51, "PBEsol": 1.05}, "η_in_HSE06": 0.65}, {"nucleus": "⁴⁷Ti", "count": 1, "place_Å": "-0.91 0.09 -2.47", "from_the_nearest_atom_with_the_most_spin_Å": 2.14, "neighbours": "6 O at 1.83 to 2.16 Å", "spin_on_each_atom": {"HSE06": -0.017, "DD-PBE0": -0.017, "r²SCAN": -0.018, "PBEsol": -0.015}, "spin_in_its_sphere_in_HSE06": {"s": -0.001, "p": -0.003, "d": -0.015}, "isotropic_a_MHz": {"HSE06": 3.09, "DD-PBE0": 2.69, "r²SCAN": 4.0, "PBEsol": 1.97}, "core's_part_of_a_in_HSE06_MHz": -0.81, "axial_b_MHz": {"HSE06": -0.2, "DD-PBE0": -0.18, "r²SCAN": -0.22, "PBEsol": -0.12}, "principal_values_in_HSE06_MHz": [3.46, 3.11, 2.7], "quadrupole_coupling_eQVzz/h_MHz": {"HSE06": 19.3, "DD-PBE0": 18.5, "r²SCAN": 18.7, "PBEsol": 17.3}, "η_in_HSE06": 0.59}], "agreement_between_methods": {"about": "Each is against HSE06. The overlap is 1 − Σ|s − s′|/Σ(|s| + |s′|) over all atoms, and is 1 where their spins are the same. The counts and the mean are over the shells above that have a principal value of 5 MHz or more in HSE06, and the mean is of the changes' sizes, in the principal value whose axis lies nearest to that of HSE06's largest.", "DD-PBE0": {"overlap_of_the_atoms'_spins": 0.93, "shells_with_the_same_sign_of_a": "7 of 7", "same_strongest_shell": true, "mean_change_in_the_largest_principal_value_percent": 7}, "r²SCAN": {"overlap_of_the_atoms'_spins": 0.9, "shells_with_the_same_sign_of_a": "7 of 7", "same_strongest_shell": true, "mean_change_in_the_largest_principal_value_percent": 16}, "PBEsol": {"overlap_of_the_atoms'_spins": 0.68, "shells_with_the_same_sign_of_a": "7 of 7", "same_strongest_shell": true, "mean_change_in_the_largest_principal_value_percent": 14}}, "host_crystal": {"space_group": "P4_2/mnm", "primitive_cell_Å": ["0.0000 0.0000 2.9532", "4.5962 0.0000 0.0000", "0.0000 4.5962 0.0000"], "supercell_matrix": [[3, 0, 2], [-3, 2, 0], [-3, 0, 2]], "nearest_image_Å": 12.8}, "run_times": ["a rough start in PBEsol or PBEsol+U, an HSE06 relaxation, and the couplings in HSE06 and then in the three other methods, in VASP (145 atoms): 4,361 s on 16 vCPUs (Intel Xeon)."]}